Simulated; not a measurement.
{"formula": "Ba2SrGa2Sn2", "space_group": "Immm", "property": "band gap", "method": {"name": "HSE06, without phonons or spin–orbit coupling", "program": "dft", "known_error": "In our tests HSE06 closed several narrow gaps, of up to 0.3 eV, and an optical one of 0.75 eV. A zero can also be false where the real crystal has a lower symmetry."}, "values": {"band_gap_eV": 0.0, "band_gap_with_spin_orbit_eV": null}, "structure": {"cell": {"a": 4.558, "b": 5.09, "c": 20.394}, "sites": [["Ba", "4i", 0, 0, 0.1801], ["Sr", "2b", 0, 0.5, 0.5], ["Ga", "4j", 0.5, 0, 0.4412], ["Sn", "4i", 0, 0, 0.3673]], "relaxed_in": "r²SCAN", "starting_structure": "a calculated one from the Open Quantum Materials Database"}, "ground_state": {"method": "r²SCAN", "program": "dft", "energy_above_hull_meV_per_atom": 26, "band_gap_eV": 0.0, "band_gap_with_spin_orbit_eV": 0.0, "magnetic_order": "none"}, "notes_on_the_results": {"notes": ["HSE06 with spin–orbit coupling wasn't run, since so plain a metal would have no gap with it either."]}, "run_times": {"this_property": ["HSE06 single point with band energies (7 atoms, 64 k-points, bands at 5 k-points): 17 s on 16 vCPUs (AMD EPYC)."]}}